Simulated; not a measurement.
{"formula": "Mn5Rh6Ga", "space_group": "Immm", "property": "plasma frequency and Fermi velocity", "method": {"name": "r²SCAN", "program": "The DFT code and BoltzTraP2 26.3.1", "known_error": "In our tests on 28 metals, its plasma frequencies missed the measured ones by 13% in the median and were mostly too high, most of all in the magnets Fe and FeSn, at 1.7 and 2.6 times the measured."}, "notes": ["BoltzTraP2 interpolated the bands from 3596 irreducible k-points. The sums over the Fermi surface are at 300 K, without spin–orbit coupling, averaged over magnetic domains. The plasma frequency is Drude's, unscreened. All electrons are taken to have one mean free path λ, which isn't calculated. Correlations that make electrons heavier are left out.", "These are the figures of the magnetic order that is given, and can change much with that order.", "The remaining notes are on the crystal's structure and ground state.", "r²SCAN can give a metal moments that are too large, or that the real one lacks, and can choose the wrong order.", "r²SCAN's large moments on Mn made several metals' volumes over 5% too large in our tests."], "caution": "The crystal's structure or ground state is in some doubt; see the notes after the results.", "values": {"plasma_frequency_eV": 2.54, "rms_fermi_velocity_1e5_m_per_s": 2.72, "resistivity_times_mean_free_path_1e-16_ohm_m2": 22.3, "lowest_plasma_frequency_eV": 2.45, "highest_plasma_frequency_eV": 2.71, "resistivity_times_mean_free_path_along_best_axis_1e-16_ohm_m2": 20.5, "resistivity_times_mean_free_path_along_worst_axis_1e-16_ohm_m2": 24.0}, "structure": {"cell": {"a": 4.324, "b": 5.95, "c": 12.964}, "sites": [["Mn", "2a", 0, 0, 0], ["Mn", "4i", 0, 0, 0.3303], ["Mn", "4j", 0.5, 0, 0.1661], ["Rh", "4h", 0, 0.2426, 0.5], ["Rh", "8l", 0, 0.2534, 0.1647], ["Ga", "2d", 0.5, 0, 0.5]], "relaxed_in": "r²SCAN", "starting_structure": "a calculated one from the Alexandria database"}, "ground_state": {"method": "r²SCAN", "program": "dft", "energy_above_hull_meV_per_atom": 0, "magnetic_order": "antiferromagnetic"}, "notes_on_the_results": {"notes": ["The plasma frequency is 2.71 eV along a, 2.46 along c and 2.45 along b, with a root mean square of 2.54. On their own k-mesh, these sums have 0.46 states per eV and atom at the Fermi level.", "The resistivity times λ is 20.5 × 10⁻¹⁶ Ω m² along a, 22.6 along c and 24.0 along b, with a harmonic mean of 22.3.", "The remaining notes are on the crystal's structure and ground state.", "In its magnetic order, a distortion strains the crystal by up to 0.3%, which is averaged out in the structure that is given."]}, "run_times": {"this_property": ["r²SCAN single point with band energies, 34 runs (24 atoms, 288 k-points, spin-polarised): from 94 s (bands at 174 k-points) to 4.8 min (bands at 240 k-points) on 16 vCPUs (Intel Xeon), summing to 92 min.", "BoltzTraP2, band interpolation and Boltzmann transport, 4 runs (24 atoms, 26 bands): from 5 s (82 irreducible k-points) to 10 s (1,366 irreducible k-points) on 4 vCPUs, summing to 25 s.", "BoltzTraP2, band interpolation and Boltzmann transport (24 atoms, 26 bands, 3,596 irreducible k-points): 37 s on 32 vCPUs (AMD EPYC).", "Together these used 25 vCPU-hours."]}}